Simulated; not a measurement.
{"formula": "LiCd2GaO4", "space_group": "I-4", "property": "band gap", "method": {"name": "HSE06, without phonons or spin–orbit coupling, but for the values that name the coupling", "program": "dft", "known_error": "In our tests on 31 oxides and halides of Zn, Cd, Ga, In, Ge, Sn or Sb, HSE06's gap was nearly always narrower than the measured one, by 0.55 eV on average."}, "structure": {"cell": {"a": 4.797, "c": 9.195}, "sites": [["Li", "2a", 0, 0, 0], ["Cd", "2b", 0, 0, 0.5], ["Cd", "2c", 0, 0.5, 0.25], ["Ga", "2d", 0, 0.5, 0.75], ["O", "8g", 0.201, 0.2618, 0.8697]], "relaxed_in": "r²SCAN", "starting_structure": "a calculated one from the Alexandria database"}, "values": {"band_gap_eV": 2.54, "gap_type": "direct", "valence_top_at": "Γ", "conduction_bottom_at": "Γ", "least_direct_gap_eV": 2.54, "band_gap_with_spin_orbit_eV": 2.54}, "ground_state": {"method": "r²SCAN", "program": "dft", "energy_above_hull_meV_per_atom": 64, "band_gap_eV": 1.53, "magnetic_order": "none"}, "notes_on_the_results": {"notes": ["Spin–orbit coupling doesn't change the gap in r²SCAN on this structure, and so is taken not to change HSE06's."]}, "run_times": {"this_property": ["HSE06 single point with band energies (8 atoms, 5×5×5 k-mesh, bands at 3 k-points): 9 s on 16 vCPUs (AMD EPYC).", "r²SCAN+SOC single point with band energies (8 atoms, 5×5×5 k-mesh, with a search for the band edges over many further k-points): 17 s on 16 vCPUs (AMD EPYC).", "Together these used 6.9 vCPU-minutes.", "Of these, the runs added for a study of the band edges with spin–orbit coupling (methods run: r²SCAN+SOC) used 4.5 vCPU-minutes.", "A calculation may also rest on runs that weren't added for it."]}}